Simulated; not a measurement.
{"formula": "TlCrP2O7", "space_group": "P2_1/c", "property": "refractive index and optical absorption", "method": {"name": "r²SCAN+U by independent particles, moved to HSE06's gap, without excitons, local fields, phonons or spin–orbit coupling", "program": "dft", "known_error": "We have no test on magnets, and in our tests on 54 other crystals with direct gaps over 1.2 eV, it missed the refractive index measured below the gap by 3% on average."}, "notes": ["In a magnet one shift for all transitions is crude, and those within an ion's own shell, which colour many such crystals, are missing. If p, d or f levels of Tl form a band edge, spin–orbit coupling mixes them, which can brighten a weak or forbidden transition, though not one that parity forbids, and can shrink the spread between polarisations.", "The onsets share the error of HSE06's gap. In our tests on 44 magnetic insulators of 3d metals, HSE06 missed the measured gap, mostly an edge of absorption, by 0.7 eV on average, and was usually too wide.", "The remaining notes are on the crystal's structure and ground state.", "In our tests on oxides, the gap in r²SCAN with a U missed measured ones by 0.5 eV on average, and was about as often too wide as too narrow.", "r²SCAN+U can choose the wrong magnetic order, or give one to a crystal that really has none."], "values": {"refractive_index_at_long_wavelengths": 1.78, "electronic_permittivity": 3.17, "refractive_index_at_589_nm": 1.81, "refractive_index_at_589_nm_by_polarisation": {"at 37° from a": 1.8, "at 53° from c": 1.81, "along b": 1.81}, "birefringence_at_long_wavelengths": 0.016, "birefringence_at_589_nm": 0.018, "abbe_number": 44, "onset_of_direct_absorption_at_1_per_μm_eV": 4.94, "onset_above_band_gap_eV": 0.09, "onset_of_direct_absorption_at_10_per_μm_eV": 6.11, "direct_absorption_at_589_nm_per_μm": 0, "efficiency_of_an_ideal_solar_cell_0.5_μm_thick_by_direct_absorption_percent": 0.0}, "structure": {"cell": {"a": 7.481, "b": 9.924, "c": 8.235, "beta": 106.01}, "sites": [["Tl", "4e", 0.181, 0.1857, 0.05], ["Cr", "4e", 0.2377, 0.6006, 0.2613], ["P", "4e", 0.1317, 0.5958, 0.8331], ["P", "4e", 0.4344, 0.633, 0.6891], ["O", "4e", 0.0078, 0.5022, 0.2758], ["O", "4e", 0.0868, 0.7368, 0.7575], ["O", "4e", 0.1446, 0.5895, 0.017], ["O", "4e", 0.3168, 0.6044, 0.5116], ["O", "4e", 0.3314, 0.5546, 0.811], ["O", "4e", 0.371, 0.0745, 0.7672], ["O", "4e", 0.4446, 0.7185, 0.2401]], "relaxed_in": "r²SCAN+U (U = 1 eV on Cr)", "starting_structure": "a measured one from the Crystallography Open Database"}, "ground_state": {"method": "r²SCAN+U", "program": "dft", "energy_above_hull_meV_per_atom": 0, "magnetic_order": "antiferromagnetic"}, "notes_on_the_results": {"notes": ["Every transition is moved up by 1.47 eV, which makes the least direct gap 4.91 eV, as in HSE06. The band gap in HSE06 is 4.86 eV, and without phonons nothing is absorbed between the two.", "The transition across r²SCAN+U's least direct gap, at Γ, is forbidden or nearly so: its Kane energy 2|p|²/m is under 0.01 eV. The first transition at that point whose mean Kane energy is 1 eV or more lies 2.57 eV higher.", "Some polarisation reaches 1 per μm at 4.92 eV, and at 5.10 eV all of them do, a spread of 0.17 eV. The first polarisation lies along b and the last at 4° from c, 90° apart.", "Up to 12 eV, the mean ε₂, smoothed by 0.1 eV, has a peak of 3.9 at 8.7 eV."]}, "run_times": {"this_property": ["HSE06 single point with band energies (44 atoms, 12 k-points, bands at 8 k-points, spin-polarised): 84 s on 32 vCPUs (AMD EPYC).", "r²SCAN+U single point with independent-particle optics (44 atoms, 72 k-points, 306 bands, k·p interpolation between the k-points, spin-polarised): 5.4 min on 16 vCPUs (AMD EPYC).", "r²SCAN+U single point with independent-particle optics (44 atoms, 72 k-points, 1 k-point for the optics, 88 empty bands, spin-polarised): 2.3 min on 16 vCPUs (AMD EPYC).", "Together these used 2.8 vCPU-hours."]}}